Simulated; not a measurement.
{"formula": "C2H3KN8O2", "space_group": "P-1", "property": "Seebeck coefficient against doping and temperature", "of": {"carriers": "holes"}, "method": {"name": "Boltzmann equation at a constant relaxation time, on HSE06's bands with spin–orbit coupling, as our own script fitted them to its levels and r²SCAN's", "program": "The DFT code and BoltzTraP2 26.3.1", "known_error": "In our only tests with gaps over 1 eV in r²SCAN, on three oxides and TiCoSb, whose gaps reach 2.2 eV, it fell short of all 14 measured coefficients, typically by a third. Our checks add no k-points between the lines that a note describes, so a value can occasionally be off by several times what they show, above all where many bands cross near an edge, as in a supercell."}, "notes": ["Each mass is that of one parabolic band with as many holes and the same conductivity or Seebeck coefficient.", "The values without an axis are for grains of all orientations side by side. In so low a symmetry the axes are the conductivity's principal ones, which are found anew at each doping and temperature.", "While one sign of carrier conducts, the coefficient depends on how the relaxation time changes with energy, and not on its length. The second set of values has scattering in proportion to the density of states, which in doped crystals missed measurements by more, nearly always falling short, and sometimes had the wrong sign.", "The highest power factor is sought among the dopings of 10¹⁷ to 10²¹ per cm³ that give the coefficient the carriers' own sign, and leave the Fermi level within 0.5 eV of the gap.", "Doping only moves the Fermi level in the static crystal's bands, which is crude at 10²¹ per cm³. Phonon drag and polarons are left out, and whether the crystal can be so doped or so heated isn't calculated.", "The remaining notes are on the crystal's structure and ground state.", "The gap in r²SCAN+rVV10 is typically 20 to 30% too narrow, by our tests."], "caution": "Some of these results are doubtful; see the notes after them.", "structure": {"cell": {"a": 4.584, "b": 6.789, "c": 11.375, "alpha": 83.32, "beta": 86.68, "gamma": 74.77}, "sites": [["K", "2i", 0.0827, 0.2133, 0.1132], ["C", "2i", 0.411, 0.7886, 0.5309], ["C", "2i", 0.4933, 0.2531, 0.6771], ["O", "2i", 0.2426, 0.3794, 0.8863], ["O", "2i", 0.3624, 0.8191, 0.0261], ["N", "2i", 0.2197, 0.3715, 0.6593], ["N", "2i", 0.2294, 0.8797, 0.616], ["N", "2i", 0.3312, 0.3339, 0.4262], ["N", "2i", 0.3304, 0.8239, 0.4141], ["N", "2i", 0.3581, 0.3183, 0.3092], ["N", "2i", 0.364, 0.8109, 0.2178], ["N", "2i", 0.3823, 0.808, 0.7156], ["N", "2i", 0.4981, 0.2544, 0.8805], ["H", "2i", 0.0889, 0.4284, 0.7281], ["H", "2i", 0.1218, 0.9282, 0.3951], ["H", "2i", 0.1439, 0.4061, 0.5751]], "relaxed_in": "r²SCAN+rVV10", "starting_structure": "a measured one from the Crystallography Open Database"}, "values": {"net_doping_per_cm3": [1e+18, 1e+19, 1e+20, 1e+21], "seebeck_coefficient_microvolt_per_K": {"300 K": [690, 491, 294, 98], "600 K": [742, 544, 345, 145], "900 K": [767, 569, 370, 168]}, "seebeck_coefficient_with_scattering_by_density_of_states_microvolt_per_K": {"300 K": [659, 461, 266, 88], "600 K": [725, 527, 328, 129], "900 K": [754, 556, 357, 155]}, "seebeck_coefficient_by_axis_microvolt_per_K": {"best conducting": {"300 K": [710, 512, 313, 110], "600 K": [749, 550, 351, 147], "900 K": [768, 570, 371, 167]}, "second": {"300 K": [646, 447, 248, 44], "600 K": [711, 513, 314, 118], "900 K": [750, 551, 353, 155]}, "third": {"300 K": [692, 494, 298, 124], "600 K": [770, 572, 374, 179], "900 K": [796, 597, 398, 198]}}, "conductivity_over_relaxation_time_1e18_per_ohm_m_s": {"300 K": [0.0032, 0.032, 0.31, 2.4], "600 K": [0.0018, 0.018, 0.18, 1.5], "900 K": [0.0012, 0.012, 0.12, 0.99]}, "conductivity_over_relaxation_time_by_axis_1e18_per_ohm_m_s": {"best conducting": {"300 K": [0.0062, 0.062, 0.61, 5.3], "600 K": [0.0038, 0.038, 0.38, 3.2], "900 K": [0.0025, 0.025, 0.25, 2.2]}, "second": {"300 K": [0.0029, 0.029, 0.27, 1.4], "600 K": [0.0012, 0.012, 0.11, 0.8], "900 K": [0.00068, 0.0067, 0.066, 0.53]}, "third": {"300 K": [0.00063, 0.0063, 0.06, 0.46], "600 K": [0.0004, 0.004, 0.04, 0.35], "900 K": [0.0003, 0.003, 0.03, 0.27]}}, "fermi_level_below_the_valence_band_top_eV": {"300 K": [-0.16, -0.1, -0.04, 0.04], "600 K": [-0.37, -0.25, -0.13, 0.0], "900 K": [-0.6, -0.42, -0.24, -0.05]}, "conductivity_mass_in_electron_masses": {"300 K": [8.7, 8.7, 9.0, 12], "600 K": [16, 16, 16, 19], "900 K": [24, 24, 25, 29]}, "seebeck_mass_in_electron_masses": {"300 K": [4.6, 4.6, 4.5, 3.5], "600 K": [3.4, 3.4, 3.4, 2.9], "900 K": [2.8, 2.8, 2.7, 2.4]}, "highest_power_factor_over_relaxation_time_1e10_W_per_m_K2_s": {"300 K": 3.5, "600 K": 3.4, "900 K": 2.9}, "doping_at_that_power_factor_per_cm3": {"300 K": 3e+20, "600 K": 5e+20, "900 K": 7e+20}, "seebeck_coefficient_at_that_power_factor_microvolt_per_K": {"300 K": 189, "600 K": 198, "900 K": 202}, "gap_of_these_bands_eV": 3.69}, "ground_state": {"method": "r²SCAN+rVV10", "program": "dft", "energy_above_hull_meV_per_atom": 365, "magnetic_order": "none"}, "notes_on_the_results": {"notes": ["The holes are so heavy that they may hop rather than move in bands, which the calculation assumes.", "The bands are r²SCAN's, corrected by a fit to HSE06's own levels at 40 k-points. Near the edges the fit misses a point that is left out of it by about 2 meV, on average.", "The bands have a gap of 3.69 eV, against a gap of 2.83 eV in r²SCAN with spin–orbit coupling.", "Within 0.3 eV of their top, the valence bands have maxima at the zone-boundary point k = (0.5, 0, 0.5) (one valley) and at the zone-boundary point k = (0.5, 0, 0.5) (one valley, 0.15 eV lower). Here k is in the reciprocal axes of the conventional cell. Valleys with a barrier of under 15 meV between them count as one. Where two bands cross, the interpolation can make the crossing look like a valley.", "The sums count the calculated bands' states within 1.2 eV of the band edges, with BoltzTraP2's limit on the Fermi function's argument (fd._FD_XMAX) set to 60. For the second set, our script finds the mean squared velocity at each energy in bins of 0.005 meV, on up to eight randomly shifted k-meshes.", "BoltzTraP2 interpolated the bands from 1,108 k-points that symmetry leaves distinct, and misses further points near the edges by about 1 meV. The crystal's lattice planes lie up to 11.3 Å apart, so each k-point near a band edge was put on a line of 16 across the zone, at right angles to those planes. As a check, the sums were repeated with lines of half as many, and with a Fourier series that is smoother from one line to the next, each time with other random shifts. That changes the given tables of Seebeck coefficients and conductivities by 1% or less, with a coefficient's size taken as at least 86 μV/K and at most 500.", "The remaining notes are on the crystal's structure and ground state.", "Its volume ends 5% smaller than in the measured structure from which it began."]}, "run_times": {"this_property": ["r²SCAN single point, 2 runs (32 atoms): 8 s (30 k-points) and 15 s (128 k-points) on 16 vCPUs (AMD EPYC).", "r²SCAN single point with band energies, 3 runs (32 atoms, 30 k-points): from 6 s (bands at 15 k-points) to 14 s (bands at 130 k-points) on 16 vCPUs (AMD EPYC), summing to 28 s.", "r²SCAN+SOC single point with band energies, 3 runs (32 atoms, 30 k-points): from 16 s (bands at 10 k-points) to 55 s (bands at 106 k-points) on 16 vCPUs (AMD EPYC), summing to 2.0 min.", "Gaussian-process model of a hybrid's correction to the bands, 3 runs: 1 s each on 4 vCPUs (Intel Xeon), summing to 3 s.", "HSE06+SOC single point with band energies, 3 runs (32 atoms, 16 k-points, light settings): from 69 s (bands at 12 k-points) to 78 s (bands at 9 k-points) on 32 vCPUs (AMD EPYC), summing to 3.6 min.", "r²SCAN+SOC single point with band energies, 9 runs (32 atoms, 30 k-points, bands at 108 k-points): 48 s to 3.5 min each on 16 vCPUs (Intel Xeon), summing to 20 min.", "BoltzTraP2, band interpolation and Boltzmann transport, 3 runs (32 atoms, 5 bands): from 5 s (556 irreducible k-points) to 28 s (1,108 irreducible k-points) on 4 vCPUs (AMD EPYC), summing to 53 s.", "BoltzTraP2, band interpolation and search for valleys (32 atoms, 5 bands, 142 irreducible k-points): 3 s on 4 vCPUs (AMD EPYC).", "Together these used 8.0 vCPU-hours."]}}